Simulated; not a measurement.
{"film": "amorphous In–Ga–Zn oxide (In:Ga:Zn = 3:2:1)", "defect": "two H in an oxygen vacancy", "method": "Plane-wave PAW DFT in VASP 6.6.1, with the potentials In_d, Ga_d_GW, Zn, O and H, at 450 eV, in a periodic amorphous cell of about 72 metal atoms, made self-consistent at the one k-point (¼, ¼, ¼). Each run begins with a rough one in PBEsol, which in a charged cell gives a BRMIX warning, as it starts from neutral atoms. Every run is a single point at a structure that r²SCAN relaxed in our DFT code, in a cell that a learned potential had quenched. A defect's structure is a minimum from a search about one site. It needn't be the lowest there, nor its charge the stable one. The cell has one defect for about 100 O, and a uniform background cancels any charge. Its O are matched to the perfect film's by the least movement, which also names any vacant site, and a distance from the defect is from the nearest of that site and its H. r²SCAN and LAK are meta-GGAs, and HSE06 is a screened hybrid. A quadrupole coupling, as NMR sees it, is C_Q = eQV_zz/h, where V_zz is the largest principal value in size of the electric field gradient at the nucleus, with the atoms at rest and no spin. η is that tensor's asymmetry, from 0 to 1, and near 1 the sign of C_Q means little. Q is 2.85783 for ²H, −25.58 for ¹⁷O, 772 for ¹¹⁵In, 107 for ⁷¹Ga and 122 for ⁶⁷Zn, in mb (Pyykkö, Mol. Phys. 116, 1328, 2018), the last good to 8%. The cores are frozen, so their polarisation is left out. The atoms described are any H, any hydroxyl's O, the nearest metal to any H on metal and, where electrons are trapped, the nearby metal or pair of metals whose spheres gain most s electrons in r²SCAN. Beside an H, those must also match the metals that hold the electrons in our DFT code. If that leaves no O or no metal, the most changed one is added, which is that within 4 Å whose 1s level the defect moves most, up or down. In, Ga and Zn count as bonded to O within 2.65, 2.35 and 2.5 Å, and to H within 2.45, 2.2 and 2.25, and H to O within 1.3.", "film's_making": "The film is modelled by 8 cubic, periodic and stoichiometric cells of 174 atoms, with no surface and no hydrogen of their own. A learned potential cooled each from a melt, at 10 K/ps from 1,900 to 700 K, at no pressure. r²SCAN relaxed the cells to zero pressure, though a cube keeps a shear stress of about 1 GPa, and aged them: it put a vacancy (neutral, and +2) or a proton at each O, or a hydride beside each metal atom, relaxed, undid that and relaxed again, and kept any form that was over 0.04 eV lower with no O–O or metal–metal bond. A wider search can still find lower ones. A sputtered or ALD film isn't made so, and its structure may differ.", "known_errors": "Against PySCF's r²SCAN with all electrons in 11 small molecules, the gradients at In, Ga and Zn were on average 10 to 12% too small with the usual potentials, and 2 to 4% with semicore ones, which free the next s and p shells. With either they were about 4% too small at O, and 3% too large at H. In four cells of amorphous InGaZnO₄, semicore potentials raised In's by 10%, Ga's by 9% and Zn's by 4%. No value here is corrected for that. In five defects' cells with the usual potentials, a cutoff of 600 eV or four k-points moved an element's in r²SCAN by under 1% on average. No larger cell was tried, and no second code has repeated a film.", "lab_check": "Against seven measured couplings of Zn, Ga and O in crystalline oxides and hydroxides, r²SCAN's median miss was 20%, which misses our bar of 15%, LAK's 20% and HSE06's 18%. r²SCAN's were 20 to 26% too small at three Ga, 43% at the one Zn, and up to 17% too large at three O. With semicore potentials, which we tried afterwards, its median miss was 18%. We found none at In or H, or in a film.", "series": "Quadrupole couplings: pairs of H in oxygen vacancies in amorphous In–Ga–Zn oxide (In:Ga:Zn = 3:2:1)", "cell": {"name": "cell 1, site 157", "atoms_with_no_defect": "In36 Ga24 Zn12 O102", "side_Å": 13.07, "film's_density_g/cm³": 6.15}, "charge": "0", "hydrogen_is": "two H on metals", "metals_about_the_vacant_site_in_the_perfect_film": "In2GaZn", "atoms_within_4_Å_of_the_defect_or_described_below,_by_their_numbers_in_this_cell,_xyz_in_Å": "the vacant site: 0.30 -0.70 0.15; H 173: 0.00 0.00 0.00; H 174: 0.93 -1.99 -0.40; Ga 48: -1.47 0.35 0.49; In 17: 0.28 -3.14 0.84; Zn 70: 0.92 -0.52 -1.63; O 118: 1.51 -1.99 -2.82; O 153: -1.82 1.82 -0.57; O 133: 2.52 0.66 -0.86; O 110: 2.14 -2.86 1.90; O 79: -0.44 -3.95 -1.87; O 73: -1.71 0.10 2.30; O 127: 0.27 0.92 -2.86; In 7: 2.61 1.02 1.18; O 85: -1.25 -1.33 -2.44; Ga 47: -0.15 -2.72 -3.16; Zn 68: -0.47 2.41 -1.83; O 77: -1.80 -3.02 0.55; O 137: -3.04 -0.56 0.02; O 151: 1.55 0.36 2.77; O 99: -0.27 -2.40 2.81; O 121: 4.37 -1.69 -0.58; In 19: -2.61 -2.30 -1.21; In 23: 4.07 -3.47 -1.72; In 12: 1.63 -1.57 3.53; Ga 58: 4.08 -0.24 -1.61; O 167: 3.61 -4.72 0.07; O 72: 1.35 3.43 -1.22; O 88: -0.25 -5.09 1.72; Ga 42: 3.52 -4.04 1.77", "nuclei": [{"nucleus": "²H of atom 173", "is": "an H on metal", "neighbours_(and_how_many_O_each_metal_has)": "Ga at 1.59 Å (3 O), Zn at 1.94 Å (4 O); nearest O at 2.63 and 2.74 Å; H at 2.24 Å", "C_Q_MHz": {"r²SCAN": 0.078, "LAK": 0.081, "HSE06": 0.08}, "η": {"r²SCAN": 0.12, "LAK": 0.11, "HSE06": 0.13}}, {"nucleus": "²H of atom 174", "is": "an H on metal", "neighbours_(and_how_many_O_each_metal_has)": "In at 1.81 Å (4 O), Zn at 1.92 Å (4 O); nearest O at 2.49 and 2.74 Å; H at 2.24 Å", "C_Q_MHz": {"r²SCAN": 0.063, "LAK": 0.066, "HSE06": 0.066}, "η": {"r²SCAN": 0.05, "LAK": 0.05, "HSE06": 0.05}}, {"nucleus": "¹⁷O of atom 110", "is": "the most changed O within 4 Å", "neighbours_(and_how_many_O_each_metal_has)": "Ga at 1.81 Å (4 O), In at 2.14 Å (6 O), In at 2.16 Å (4 O)", "from_the_defect_Å": 2.74, "in_the_perfect_film": "Ga at 1.85 Å (4 O), In at 2.08 Å (5 O), In at 2.25 Å (6 O)", "moved_from_there_Å": 0.24, "in_the_perfect_film_in_r²SCAN": {"C_Q_MHz": 5.11, "η": 0.32}, "C_Q_MHz": {"r²SCAN": 4.75, "LAK": 4.39, "HSE06": 4.99}, "η": {"r²SCAN": 0.39, "LAK": 0.42, "HSE06": 0.38}}, {"nucleus": "⁷¹Ga of atom 48", "is": "the nearest metal to an H on metal", "neighbours": "O at 1.84, 1.84 and 1.88 Å; H at 1.59 Å; nearest metal Ga at 3.00 Å", "from_the_defect_Å": 1.59, "in_the_perfect_film": "O at 1.84, 1.85, 1.88 and 1.89 Å; nearest metal Ga at 3.03 Å", "moved_from_there_Å": 0.26, "in_the_perfect_film_in_r²SCAN": {"C_Q_MHz": 19.6, "η": 0.34}, "C_Q_MHz": {"r²SCAN": 25.5, "LAK": 25.4, "HSE06": 26.2}, "η": {"r²SCAN": 0.27, "LAK": 0.27, "HSE06": 0.28}}, {"nucleus": "¹¹⁵In of atom 17", "is": "the nearest metal to an H on metal", "neighbours": "O at 2.10, 2.16, 2.17 and 2.21 Å; H at 1.81 Å; nearest metal In at 3.26 Å", "from_the_defect_Å": 1.81, "in_the_perfect_film": "O at 2.03, 2.08, 2.12, 2.33 and 2.36 Å; nearest metal In at 3.28 Å", "moved_from_there_Å": 0.22, "in_the_perfect_film_in_r²SCAN": {"C_Q_MHz": -384, "η": 0.17}, "C_Q_MHz": {"r²SCAN": 364, "LAK": 357, "HSE06": 382}, "η": {"r²SCAN": 0.43, "LAK": 0.43, "HSE06": 0.43}}], "other_atoms_within_4_Å": {"columns": "the atom (and its neighbours), its distance from the defect in Å, C_Q in MHz in the perfect film in r²SCAN, the same here in r²SCAN, LAK and HSE06, and η here in r²SCAN", "rows": ["Zn 70 (4 O and 2 H, was 4 O) 1.89 19.5 17.2 17.6 17.6 0.69", "O 118 (Ga2Zn) 2.49 3.70 3.91 3.62 4.08 0.33", "O 153 (InGaZn) 2.63 5.82 5.46 5.03 5.74 0.33", "O 133 (InGa2Zn) 2.74 2.53 1.54 1.52 1.60 0.30", "O 79 (Ga2) 2.80 4.89 4.69 4.42 4.83 0.55", "O 73 (In2Ga) 2.87 5.20 5.17 4.85 5.36 0.64", "O 127 (In2Zn2) 3.02 1.60 1.58 1.50 1.65 0.89", "In 7 (4 O, was 5 O) 3.04 -340 198 -195 209 0.98", "O 85 (In2GaZn, was In2Ga) 3.04 4.58 3.66 3.47 3.84 0.27", "Ga 47 (4 O) 3.05 -15.9 -16.6 -16.7 -17.4 0.92", "Zn 68 (4 O) 3.06 33.0 33.8 34.5 34.3 0.47", "O 77 (In3) 3.07 5.10 4.58 4.21 4.81 0.44", "O 137 (InGa2) 3.09 -4.00 3.98 3.71 4.19 0.93", "O 151 (In3) 3.10 5.28 5.05 4.64 5.31 0.10", "O 99 (In4) 3.21 -2.10 2.33 2.20 2.42 0.85", "O 121 (In2Ga) 3.46 5.67 5.75 5.32 6.02 0.23", "In 19 (5 O) 3.58 176 190 190 200 0.68", "In 23 (5 O) 3.72 244 244 240 259 0.95", "In 12 (6 O) 3.74 205 131 129 136 0.78", "Ga 58 (4 O) 3.80 26.3 28.7 28.8 29.8 0.67", "O 167 (In2GaZn) 3.85 -3.07 -2.97 -2.75 -3.11 0.28", "O 72 (Ga2Zn2) 3.89 -3.12 -3.61 -3.38 -3.79 0.10", "O 88 (In4) 3.94 -1.82 -2.21 -2.06 -2.37 0.57", "Ga 42 (4 O) 3.95 -11.6 8.4 8.5 8.8 0.96"]}, "run_times": ["r²SCAN ground state, with core levels and field gradients, in VASP, 2 runs (174 to 175 atoms): 484 to 734 s each on 16 vCPUs (AMD EPYC).", "LAK ground state, with core levels and field gradients, in VASP (175 atoms): 1,262 s on 16 vCPUs (Intel Xeon).", "HSE06 ground state, with core levels and field gradients, in VASP (175 atoms): 4,269 s on 16 vCPUs (Intel Xeon)."]}